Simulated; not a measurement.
{"formula": "C24H18N4", "space_group": "P-1", "property": "Bader charges", "method": {"name": "r²SCAN+rVV10, with Bader's analysis of the density", "program": "our DFT code", "known_error": "In our tests on over 100 crystals, our DFT code's and VASP's mean charges of an element differed by 0.01 e in the median, and by about 0.3 e at most, in perchlorates, where our DFT code's match a calculation with all the electrons."}, "notes": ["Sites are numbered by element in the order of the structure's list, and are given only where an element's atoms differ by 0.05 e or more.", "A Bader charge is not an oxidation state: in a salt it's usually smaller, and in an alloy it also counts how the atoms share the space.", "Our own script averages the atoms' charges, and gives any maximum of the density on a bond between two like atoms of a non-metal or metalloid to those atoms.", "The remaining notes are on the crystal's structure and ground state.", "In a crystal of molecules, the gap in r²SCAN+rVV10 was typically 35 to 45% narrower than by G₀W₀ in our tests."], "structure": {"cell": {"a": 6.087, "b": 6.957, "c": 10.26, "alpha": 90.67, "beta": 91.97, "gamma": 94.43}, "sites": [["C", "2i", 0.0186, 0.2476, 0.4595], ["C", "2i", 0.0722, 0.4272, 0.2209], ["C", "2i", 0.1104, 0.7012, 0.762], ["C", "2i", 0.1394, 0.7911, 0.6417], ["C", "2i", 0.2028, 0.3727, 0.4407], ["C", "2i", 0.2297, 0.464, 0.3216], ["C", "2i", 0.284, 0.8745, 0.1041], ["C", "2i", 0.3052, 0.1694, 0.7968], ["C", "2i", 0.3355, 0.9224, 0.6217], ["C", "2i", 0.3573, 0.983, 0.2135], ["C", "2i", 0.397, 0.2763, 0.9031], ["C", "2i", 0.4307, 0.0376, 0.7359], ["H", "2i", 0.0071, 0.8225, 0.4481], ["H", "2i", 0.0934, 0.4985, 0.1282], ["H", "2i", 0.121, 0.891, 0.0606], ["H", "2i", 0.1396, 0.1918, 0.7609], ["H", "2i", 0.2328, 0.7274, 0.841], ["H", "2i", 0.2535, 0.0835, 0.2574], ["H", "2i", 0.3251, 0.4, 0.5194], ["H", "2i", 0.3064, 0.3852, 0.9497], ["H", "2i", 0.3721, 0.5642, 0.3075], ["N", "2i", 0.4014, 0.7454, 0.0464], ["N", "2i", 0.4108, 0.9334, 0.5054]], "relaxed_in": "r²SCAN+rVV10", "starting_structure": "a measured one from the Crystallography Open Database"}, "values": {"mean_charges_e": {"C": 0.12, "H": 0.07, "N": -1.05}, "charges_of_unlike_sites_e": {"C1": -0.02, "C2": -0.05, "C3": -0.07, "C4": -0.03, "C5": -0.02, "C6": -0.04, "C7": 0.55, "C8": -0.05, "C9": 0.69, "C10": -0.01, "C11": 0.55, "C12": -0.01, "H1": 0.06, "H2": 0.05, "H3": 0.04, "H4": 0.06, "H5": 0.11, "H6": 0.09, "H7": 0.05, "H8": 0.08, "H9": 0.06, "N1": -1.29, "N2": -0.81}, "mean_basin_volumes_Å3": {"C": 10.6, "H": 6.6, "N": 14.8}}, "ground_state": {"method": "r²SCAN+rVV10", "program": "our DFT code", "energy_above_hull_meV_per_atom": 236, "magnetic_order": "none"}, "notes_on_the_results": {"notes": ["The remaining notes are on the crystal's structure and ground state.", "Its volume ends 7% smaller than in the measured structure from which it began. The calculation leaves out thermal and zero-point expansion."]}, "run_times": {"this_property": ["Our DFT code, r²SCAN+rVV10 single point with Bader charges (46 atoms, 90 k-points): 24 s on 16 vCPUs (AMD EPYC)."]}}